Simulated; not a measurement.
{"formula": "CdNpCl6", "space_group": "C2/m", "property": "band gap", "method": {"name": "HSE06, without phonons or spin–orbit coupling", "program": "dft", "known_error": "We have no test on such magnets, and in our tests on four magnetic dioxides of actinides HSE06 missed the measured gap by 0.3 eV on average."}, "notes": ["Whether the gap is direct is judged in the zone of the magnetic cell, which is twice as large as the crystal's primitive cell and folds its bands.", "Spin–orbit coupling, which is left out, splits a partly filled f shell, and may change this gap markedly.", "The remaining notes are on the crystal's structure and ground state.", "A partly filled 5f shell has several states in r²SCAN, and a calculation can end in one that is up to 0.1 eV per atom above the lowest, with another gap and another ranking of the magnetic orders.", "The ground state's moments on neptunium are the spins alone, without the orbital moments that spin–orbit coupling brings. The real moments on neptunium, and their order, may be quite different, or they may vanish.", "r²SCAN puts the filled 5f levels of neptunium too high and the empty ones too low, so the real gap may be much wider than r²SCAN's, as it was by 1.5 to 2 eV in our tests of three dioxides.", "r²SCAN+rVV10 can choose the wrong magnetic order, or give one to a crystal that really has none."], "structure": {"cell": {"a": 6.488, "b": 10.974, "c": 6.484, "beta": 107.95}, "sites": [["Cd", "2a", 0, 0, 0], ["Np", "2d", 0, 0.5, 0.5], ["Cl", "4i", 0.2526, 0, 0.7453], ["Cl", "8j", 0.2495, 0.1638, 0.2479]], "relaxed_in": "r²SCAN+rVV10", "starting_structure": "a calculated one from the Alexandria database"}, "values": {"band_gap_eV": 3.44, "gap_type": "indirect, but nearly direct", "least_direct_gap_eV": 3.47, "band_gap_with_spin_orbit_eV": null}, "ground_state": {"method": "r²SCAN+rVV10", "program": "dft", "energy_above_hull_meV_per_atom": 27, "band_gap_eV": 1.73, "band_gap_with_spin_orbit_eV": 1.62, "magnetic_order": "antiferromagnetic"}, "notes_on_the_results": {"notes": ["HSE06 with spin–orbit coupling isn't set up here for magnets. The change that the coupling makes in r²SCAN+rVV10 would leave a gap of 3.34 eV, but what it does to this partly filled shell there needn't hold in HSE06."]}, "run_times": {"this_property": ["HSE06 single point with band energies, 2 runs (16 atoms, 24 k-points, bands at 4 k-points, spin-polarised): 5.8 to 17 min each on 32 vCPUs (Intel Xeon).", "PBEsol+U single point, 2 runs (16 atoms, 9 k-points, spin-polarised): 15 s to 2.7 min each on 4 vCPUs (Intel Xeon).", "PBEsol+U search for the lowest filling of the orbitals (16 atoms, 9 k-points, spin-polarised, light settings): 5.3 min on 4 vCPUs (Intel Xeon).", "Together these used 13 vCPU-hours."]}}